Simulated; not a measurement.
{"formula": "Na3PdIn3O8", "space_group": "R-3m", "property": "band gap", "method": {"name": "HSE06, without phonons or spin–orbit coupling, but for the values that name the coupling", "program": "dft", "known_error": "We have no test on such crystals, and in our tests on nine compounds of Pd, Pt or Ir without moments, none an oxide, fluoride or chloride, HSE06 missed the measured gap by 0.3 eV on average, either way."}, "notes": ["If this gap lies between the filled and the empty d levels of Pd, excitations within that shell can absorb light far below it.", "Coordinates of k are in the reciprocal axes of the conventional cell."], "structure": {"cell": {"a": 6.4, "c": 16.287}, "sites": [["Na", "9d", 0.5, 0, 0.5], ["Pd", "3a", 0, 0, 0], ["In", "9e", 0.5, 0, 0], ["O", "6c", 0, 0, 0.2624], ["O", "18h", 0.1547, 0.8453, 0.0668]], "relaxed_in": "r²SCAN", "starting_structure": "a calculated one from the Alexandria database"}, "values": {"band_gap_eV": 3.3, "gap_type": "indirect", "valence_top_at": "Γ", "conduction_bottom_at": "zone-boundary point k = (0, 0.5, 1)", "least_direct_gap_eV": 3.75, "least_direct_gap_at": "zone-boundary point k = (0, 0.5, 1)", "band_gap_with_spin_orbit_eV": 3.27}, "ground_state": {"method": "r²SCAN", "program": "dft", "energy_above_hull_meV_per_atom": 0, "band_gap_eV": 2.08, "magnetic_order": "none"}, "notes_on_the_results": {"notes": ["The gap with spin–orbit coupling is HSE06's, less the 0.03 eV that the coupling takes from the gap in r²SCAN on this structure."]}, "run_times": {"this_property": ["HSE06 single point with band energies (15 atoms, 4×4×4 k-mesh, bands at 1 k-point): 15 s on 16 vCPUs (AMD EPYC).", "r²SCAN+SOC single point with band energies (15 atoms, 4×4×4 k-mesh, with a search for the band edges over many further k-points): 10 s on 16 vCPUs (AMD EPYC).", "Together these used 6.7 vCPU-minutes.", "Of these, the runs added for a study of the band edges with spin–orbit coupling (methods run: r²SCAN+SOC) used 2.7 vCPU-minutes.", "A calculation may also rest on runs that weren't added for it."]}}